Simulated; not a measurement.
{"formula": "ScNi2RhB", "space_group": "P4/mmm", "property": "plasma frequency and Fermi velocity", "method": {"name": "r²SCAN", "program": "The DFT code and BoltzTraP2 26.3.1", "known_error": "In our tests on 28 metals, its plasma frequencies missed the measured ones by 13% in the median and were mostly too high, most of all in the magnets Fe and FeSn, at 1.7 and 2.6 times the measured."}, "notes": ["BoltzTraP2 interpolated the bands from 1296 irreducible k-points. The sums over the Fermi surface are at 300 K, without spin–orbit coupling. The plasma frequency is Drude's, unscreened. All electrons are taken to have one mean free path λ, which isn't calculated. Correlations that make electrons heavier are left out.", "These are the figures of the magnetic order that is given, and can change much with that order."], "caution": "The crystal's structure or ground state is in some doubt; see the notes after the results.", "structure": {"cell": {"a": 3.9, "c": 4.068}, "sites": [["Sc", "1a", 0, 0, 0], ["Ni", "2e", 0, 0.5, 0.5], ["Rh", "1c", 0.5, 0.5, 0], ["B", "1d", 0.5, 0.5, 0.5]], "relaxed_in": "r²SCAN", "starting_structure": "a calculated one from the Alexandria database"}, "values": {"plasma_frequency_eV": 3.64, "rms_fermi_velocity_1e5_m_per_s": 3.13, "resistivity_times_mean_free_path_1e-16_ohm_m2": 12.6, "lowest_plasma_frequency_eV": 3.57, "highest_plasma_frequency_eV": 3.76, "resistivity_times_mean_free_path_along_best_axis_1e-16_ohm_m2": 12.3, "resistivity_times_mean_free_path_along_worst_axis_1e-16_ohm_m2": 12.8}, "ground_state": {"method": "r²SCAN", "program": "dft", "energy_above_hull_meV_per_atom": 97, "magnetic_order": "antiferromagnetic", "kind_of_order_is_decided_in_this_method": false}, "notes_on_the_results": {"notes": ["The plasma frequency is 3.57 eV in the ab plane and 3.76 along c, with a root mean square of 3.64. On their own k-mesh, these sums have 0.64 states per eV and atom at the Fermi level.", "The resistivity times λ is 12.8 × 10⁻¹⁶ Ω m² in the ab plane and 12.3 along c, with a harmonic mean of 12.6.", "The remaining notes are on the crystal's structure and ground state.", "The magnetic order is undecided, since the lowest states are too close to rank with confidence. DFT often gives a metal weak moments that the real one lacks, so this one's may not be real."]}, "run_times": {"this_property": ["r²SCAN single point with band energies, 6 runs (5 atoms, 1,400 k-points, spin-polarised): from 11 s (bands at 200 k-points) to 21 s (bands at 320 k-points) on 16 vCPUs, summing to 95 s.", "BoltzTraP2, band interpolation and Boltzmann transport, 3 runs (5 atoms, 8 bands): from 4 s (200 irreducible k-points) to 12 s (1,296 irreducible k-points) on 4 vCPUs (AMD EPYC), summing to 22 s.", "Together these used 27 vCPU-minutes."]}}